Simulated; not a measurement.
{"formula": "Sc3Pd5In", "space_group": "P6_3/mcm", "property": "optical response and colour of a metal", "method": {"name": "r²SCAN", "program": "dft", "known_error": "In our tests on 21 metals, its reflectance near 633 nm missed the measured one by 4 percentage points in the median, but by 19 to 28 in copper, TiN and AuAl₂, and in an earlier test by 38 in VN."}, "notes": ["The spectrum is that of independent particles, without local fields or spin–orbit coupling. The free electrons' damping isn't calculated, but taken as 0.1 eV. The transitions between bands are smeared by 0.1 eV, and their lifetimes, which would smooth peaks and dips, are left out.", "A reflectance is a flat surface's at normal incidence, and the colour is that of its mirror reflection in daylight. They and ε are means over polarisations. The film is free-standing and has that mean ε, and the sunlight is AM1.5G. The sphere is far smaller than the wavelength, and a value for a range is a mean over photon energy. The dip is the lowest clear local minimum from 390 to 750 nm, and its place is only rough.", "The lowest plasmon is taken as the first energy at which ε₁ rises through zero with an ε₂ under 2, or under 5 if that zero is sharp. The strongest peak of energy loss can lie far higher. Over 8 eV ε₁ often grazes zero, so the plasmon can be many eV wide, and another zero could have counted. Its energy hasn't been tested against measurement."], "structure": {"cell": {"a": 7.997, "c": 5.641}, "sites": [["Sc", "6g", 0.3608, 0, 0.25], ["Pd", "4d", "1/3", "2/3", 0], ["Pd", "6g", 0.6844, 0, 0.25], ["In", "2b", 0, 0, 0]], "relaxed_in": "r²SCAN", "starting_structure": "a calculated one from the Alexandria database"}, "values": {"unscreened_plasma_energy_of_free_electrons_eV": 3.67, "least_unscreened_plasma_energy_over_polarisations_eV": 3.59, "polarisation_of_plasmon_and_onset": "none, as they are those of the mean ε", "lowest_plasmon_eV": 10.83, "interband_onset_eV": null, "reflectance_percent": {"450 nm": 43, "550 nm": 44, "633 nm": 52, "650 nm": 54}, "permittivity_at_633_nm": {"ε1": -2.7, "ε2": 13}, "dip_in_reflectance": {"wavelength_nm": 500, "reflectance_percent": 39}, "interband_ε2": {"0.5 eV": 136, "0.75 eV": 53, "1 eV": 33, "1.25 eV": 20, "1.5 eV": 15, "2 eV": 13, "3 eV": 12, "5 eV": 9.3}, "plasmonic_quality_−ε1/ε2_at_633_nm": 0.21, "colour_CIELAB": {"L*": 73, "a*": 7, "b*": 3, "C*": 7}, "sunlight_absorbed_by_an_opaque_piece_percent": 39, "daylight_through_a_10_nm_film_percent": 38, "width_of_hyperbolic_range_eV": 0.0, "absorption_of_a_small_sphere_in_water_um2_per_um3": {"400 to 700 nm": 20, "700 to 1350 nm": 6.2}, "mean_interband_ε2_from_800_to_2500_nm": 42}, "ground_state": {"method": "r²SCAN", "program": "dft", "energy_above_hull_meV_per_atom": 60, "magnetic_order": "none"}, "notes_on_the_results": {"notes": ["The free electrons' plasma energy is 3.67 eV (3.6 across c and 3.8 along c). The mean ε₁ first rises through zero at 2.37 eV, but with an ε₂ of 9.6 that is too damped to count as a plasmon. The lowest zero that is sharp, or has little loss, is the plasmon at 10.83 eV.", "Up to 8 eV, the mean ε₂ of the transitions between bands has a local peak of 14 at 3.9 eV. It is already over 1 at 0.3 eV, the lowest energy that is looked at, so no onset is given. A clear window, in which it stays under 1 just above the plasmon, is looked for only where the plasmon lies under 5 eV.", "At 633 nm, depending on the polarisation, it reflects 51% across c and 56% along c, a contrast of 5 points.", "The absorption of a small sphere of it in water has no strong, clear peak between 0.5 and 5 eV, but rises to 60 μm² per μm³ by 5 eV. The sphere's plasmon needs ε₁ near −3.5 and a small ε₂.", "From 2.18 eV to 3.21 eV, ε₁ is negative for one polarisation and positive for another, and that is the widest of several such stretches. But to count as hyperbolic it has to be larger in size than ε₂ in both, and no such range is 0.05 eV wide. Within that stretch it comes nearest at 2.41 eV, where ε is 3.0 + 8.1i across c and −4.3 + 12i along c."]}, "run_times": {"this_property": ["r²SCAN single point with independent-particle optics (18 atoms, 288 k-points, 310 bands, k·p interpolation between the k-points): 7.1 min on 4 vCPUs (Intel Xeon)."]}}